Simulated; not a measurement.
{"formula": "Cu9Ga2Ge", "space_group": "P4/mmm", "property": "plasma frequency and Fermi velocity", "method": {"name": "r²SCAN", "program": "The DFT code and BoltzTraP2 26.3.1", "known_error": "In our tests on 28 metals, its plasma frequencies missed the measured ones by 13% in the median and were mostly too high, most of all in the magnets Fe and FeSn, at 1.7 and 2.6 times the measured."}, "notes": ["BoltzTraP2 interpolated the bands from 2223 irreducible k-points. The sums over the Fermi surface are at 300 K, without spin–orbit coupling. The plasma frequency is Drude's, unscreened. All electrons are taken to have one mean free path λ, which isn't calculated. Correlations that make electrons heavier are left out."], "values": {"plasma_frequency_eV": 7.65, "rms_fermi_velocity_1e5_m_per_s": 9.86, "resistivity_times_mean_free_path_1e-16_ohm_m2": 8.61, "lowest_plasma_frequency_eV": 7.4, "highest_plasma_frequency_eV": 7.77, "resistivity_times_mean_free_path_along_best_axis_1e-16_ohm_m2": 8.29, "resistivity_times_mean_free_path_along_worst_axis_1e-16_ohm_m2": 9.32}, "structure": {"cell": {"a": 3.66, "c": 10.939}, "sites": [["Cu", "1a", 0, 0, 0], ["Cu", "2e", 0, 0.5, 0.5], ["Cu", "2g", 0, 0, 0.3329], ["Cu", "4i", 0, 0.5, 0.1671], ["Ga", "2h", 0.5, 0.5, 0.334], ["Ge", "1c", 0.5, 0.5, 0]], "relaxed_in": "r²SCAN", "starting_structure": "a calculated one from the Alexandria database"}, "ground_state": {"method": "r²SCAN", "program": "dft", "energy_above_hull_meV_per_atom": 22, "magnetic_order": "none"}, "notes_on_the_results": {"notes": ["The plasma frequency is 7.77 eV in the ab plane and 7.40 along c, with a root mean square of 7.65. On their own k-mesh, these sums have 0.28 states per eV and atom at the Fermi level.", "The resistivity times λ is 8.29 × 10⁻¹⁶ Ω m² in the ab plane and 9.32 along c, with a harmonic mean of 8.61."]}, "run_times": {"this_property": ["r²SCAN single point with band energies (12 atoms, 324 k-points, bands at 60 k-points): 19 s on 4 vCPUs (AMD EPYC).", "r²SCAN single point with band energies, 11 runs (12 atoms, 324 k-points): from 11 s (bands at 140 k-points) to 47 s (bands at 741 k-points) on 16 vCPUs, summing to 4.2 min.", "BoltzTraP2, band interpolation and Boltzmann transport, 5 runs (12 atoms): from 14 s (6 bands, 60 irreducible k-points) to 38 s (7 bands, 2,223 irreducible k-points) on 4 vCPUs (Intel Xeon), summing to 1.7 min.", "Together these used 75 vCPU-minutes."]}}